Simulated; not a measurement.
{"formula": "ZrSe3", "space_group": "P2_1/m", "property": "electric field gradients and quadrupole couplings", "method": {"name": "r²SCAN+rVV10", "program": "dft", "known_error": "In our tests on 74 crystals, 83 quadrupole couplings of various elements lay typically 10% from the measured ones, and within 25% four times in five, though small ones can be far off."}, "notes": ["The gradients are for atoms at rest. Vzz is the tensor's principal value of largest size. A coupling is the size of eQVzz/h, for the isotope's tabulated quadrupole moment Q (Stone, IAEA, INDC(NDS)-0833, 2021). A site's number counts its element's sites in the structure's order."], "caution": "The crystal's structure or ground state is in some doubt; see the notes after the results.", "structure": {"cell": {"a": 5.438, "b": 3.762, "c": 9.494, "beta": 97.56}, "sites": [["Zr", "2e", 0.2144, 0.25, 0.3435], ["Se", "2e", 0.0445, 0.25, 0.8267], ["Se", "2e", 0.6141, 0.25, 0.8326], ["Se", "2e", 0.737, 0.25, 0.4456]], "relaxed_in": "r²SCAN+rVV10", "starting_structure": "a measured one from the Crystallography Open Database"}, "values": {"sites": {"Zr": {"Vzz_1e21_V_per_m2": 0.74, "asymmetry": 0.74, "Vzz_axis": "towards a neighbouring Se", "isotope": "91Zr", "quadrupole_coupling_size_MHz": 3.17, "highest_NQR_line_MHz": 0.874}, "Se1": {"Vzz_1e21_V_per_m2": 49.2, "asymmetry": 0.07}, "Se2": {"Vzz_1e21_V_per_m2": 49.7, "asymmetry": 0.06}, "Se3": {"Vzz_1e21_V_per_m2": -4.09, "asymmetry": 0.79}}}, "ground_state": {"method": "r²SCAN+rVV10", "program": "dft", "energy_above_hull_meV_per_atom": 0, "magnetic_order": "none"}, "notes_on_the_results": {"notes": ["The remaining notes are on the crystal's structure and ground state.", "At its size, the gap in r²SCAN+rVV10 is typically 20 to 40% too narrow, by our tests, and can be under half the real one."]}, "run_times": {"this_property": ["r²SCAN+rVV10 single point with electric field gradients (8 atoms, 210 k-points): 9 s on 4 vCPUs (AMD EPYC)."]}}